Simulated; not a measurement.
{"formula": "Rb2BaCr2O8", "space_group": "R-3m", "property": "electronic permittivity and Born charges", "method": {"name": "HSE06 perturbation theory, with the ions held, on the structure from r²SCAN", "program": "dft", "known_error": "In our tests of HSE06 on 19 crystals without moments, the electronic permittivity was typically 2% from the measured one, and at worst 35% too low."}, "notes": ["The indices and the reflectance, at normal incidence, hold well below the gap and above the vibrations, and the polarisability is by Clausius and Mossotti's relation. A single permittivity is a mean over directions, and the single index and the reflectance follow from the mean electronic permittivity. The principal indices are listed lowest first, and the birefringence is their spread.", "Tensors have x along a and y in the plane of a and b, and a Born tensor is that of the atom at its site's listed position, with a row for each direction of the field. An element's sites are numbered in the structure's order.", "The structure's stability wasn't tested in HSE06.", "The remaining notes are on the crystal's structure and ground state.", "In a chromate or an alkali metal's vanadate, the gap in r²SCAN can be too wide, as four were by 15 to 23% in our tests."], "values": {"electronic_permittivity": 2.98, "refractive_index": 1.72, "principal_refractive_indices": [1.682, 1.746, 1.746], "birefringence": 0.065, "reflectance_below_the_gap": 0.071, "electronic_polarisability_Å3_per_formula_unit": 20.5, "electronic_permittivity_tensor": [[3.05, 0, 0], [0, 3.05, 0], [0, 0, 2.83]], "born_charges_e": [{"site": "Rb", "mean": 1.41, "tensor": [[1.32, 0, 0], [0, 1.32, 0], [0, 0, 1.6]]}, {"site": "Ba", "mean": 2.74, "tensor": [[3.06, 0, 0], [0, 3.06, 0], [0, 0, 2.1]]}, {"site": "Cr", "mean": 3.04, "tensor": [[3.2, 0, 0], [0, 3.2, 0], [0, 0, 2.71]]}, {"site": "O1", "mean": -1.24, "tensor": [[-0.7, 0, 0], [0, -0.7, 0], [0, 0, -2.32]]}, {"site": "O2", "mean": -1.53, "tensor": [[-2.31, 0.91, 0.38], [0.91, -1.26, -0.22], [0.4, -0.23, -1.01]]}]}, "structure": {"cell": {"a": 5.788, "c": 22.318}, "sites": [["Rb", "6c", 0, 0, 0.2007], ["Ba", "3a", 0, 0, 0], ["Cr", "6c", 0, 0, 0.4027], ["O", "6c", 0, 0, 0.3295], ["O", "18h", 0.1548, 0.8452, 0.5731]], "relaxed_in": "r²SCAN", "starting_structure": "a calculated one from the Materials Cloud three-dimensional crystals database, as copied in the data set Massive Atomic Diversity"}, "ground_state": {"method": "r²SCAN", "program": "dft", "energy_above_hull_meV_per_atom": 0, "magnetic_order": "none"}, "run_times": {"this_property": ["HSE06 single point (13 atoms, 16 k-points): 8 s on 16 vCPUs (AMD EPYC).", "HSE06 DFPT permittivity and Born charges with their ground state (13 atoms, 16 k-points, further k-points of its own for the field's response): 27 s on 16 vCPUs (AMD EPYC).", "Together these used 9.3 vCPU-minutes."]}}